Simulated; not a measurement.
{"material": "amorphous In₃₉Sn₃₉Ga₂₂ oxide", "nominal_atomic_percent": {"Ga": 8.16, "In": 14.47, "O": 62.89, "Sn": 14.47}, "how_its_cells_were_made": "The learned potential PET-MAD-S 1.6 cooled 6 melts of about 97 atoms (starting temperature 3600 to 4200 K) at 79 to 91 K/ps, with its pressure corrected to DFT's, to 45% of their starting temperature, and then to 300 K in a few ps. VASP, in r²SCAN+rVV10 without spin, then relaxed each glass's atoms and volume at 0 K. Springs kept the hot anions from pairing. So fast a quench leaves more disorder than a real glass has, and the composition may really crystallise or unmix.", "cell": "Number 6 of 6. One cell's values scatter about the glass's.", "atoms_in_the_cell": {"Ga": 8, "In": 14, "O": 61, "Sn": 14}, "structure": {"method": "A learned potential's quench, last relaxed in r²SCAN+rVV10 by our DFT code.", "cubic_cell_side_angstrom": 10.72, "positions_angstrom": {"Ga": [[10.7, 5.89, 7.87], [4.83, 2.17, 5.34], [1.84, 4.01, 8.7], [1.15, 9.07, 8.05], [4.96, 4.46, 8.54], [7.68, 5.66, 7.46], [3.01, 1.31, 2.27], [1.89, 0.48, 5.51]], "In": [[7.13, 5.23, 2.14], [2.22, 4.36, 5.68], [3.6, 1.81, 7.92], [3.52, 8.99, 2.07], [9.1, 10.26, 4.95], [4.04, 9.08, 7.13], [9.29, 7.63, 9.98], [0.83, 0.92, 10.23], [7.32, 2.01, 7.52], [8.36, 3.94, 10.18], [7.46, 1.96, 2.86], [6.02, 7.24, 9.99], [5.62, 10.37, 4.32], [1.93, 7.4, 5.15]], "O": [[7.59, 7.23, 8.52], [1.64, 2.85, 10.1], [10.71, 7.69, 8.47], [1.43, 6.07, 6.67], [0.4, 5.57, 1.95], [7.6, 10.4, 3.28], [1.76, 1.16, 3.76], [10.66, 7.13, 4.22], [0.28, 3.93, 7.78], [8.69, 3.92, 1.54], [1.61, 5.46, 9.84], [6.33, 1.6, 4.54], [3.92, 0.5, 5.76], [4.38, 3.06, 9.58], [6.83, 9.78, 0.48], [7.11, 7.04, 0.97], [2.57, 5.6, 4.01], [6.45, 0.81, 9.13], [8.89, 8.48, 6.1], [5.7, 8.93, 8.6], [5.76, 3.43, 2.48], [3.66, 10.66, 8.65], [2.69, 8.16, 8.59], [4.49, 6.13, 9.24], [10.67, 0.66, 5.72], [9.45, 5.56, 9.46], [3.78, 3.39, 4.59], [4.37, 0.98, 0.56], [5.34, 2.56, 7.04], [8.57, 5.1, 3.8], [8.59, 2.99, 6.29], [0.6, 2.9, 1.9], [5.51, 5.86, 3.36], [7.63, 7.62, 3.73], [6.01, 9.03, 5.92], [4.13, 0.07, 2.95], [8.78, 2.14, 9.22], [7.84, 0.17, 6.62], [9.31, 5.71, 6.67], [5.41, 8.58, 3.08], [0.37, 3.77, 4.82], [7.12, 1.78, 0.84], [0.69, 0.02, 8.49], [1.73, 0.34, 1.29], [6.4, 4.51, 0.14], [10.35, 9.76, 3.26], [6.8, 4.33, 8.27], [1.9, 2.1, 6.61], [8.64, 9.58, 9.19], [1.65, 8.07, 0.73], [9.42, 2.0, 3.48], [6.92, 6.27, 5.89], [2.07, 8.42, 3.34], [4.35, 8.48, 0.2], [3.3, 4.15, 7.59], [3.3, 5.59, 1.17], [9.82, 0.62, 0.71], [1.91, 9.38, 6.29], [3.98, 7.45, 5.74], [9.42, 8.18, 1.28], [3.29, 3.11, 1.76]], "Sn": [[0.12, 0.84, 2.55], [1.69, 4.31, 0.91], [8.88, 6.71, 5.01], [10.47, 2.57, 6.33], [0.4, 7.8, 2.35], [7.52, 9.13, 7.51], [5.7, 7.32, 4.72], [10.11, 4.06, 3.05], [8.13, 0.51, 10.3], [5.34, 2.78, 0.57], [4.0, 4.65, 3.0], [2.87, 7.03, 10.22], [5.09, 10.32, 10.04], [7.47, 8.72, 2.08]]}}, "density": {"method": "The volume that VASP's r²SCAN+rVV10 gave after the learned potential's quench.", "known_error": "It was 4% from the measured density (root mean square) in 45 oxide glasses and dense films.", "g_per_cm3": 6.47}, "thermal_conductivity": {"method": "Calculated by the harmonic theory of Allen and Feldman, in r²SCAN+rVV10 without spin, by our plane-wave PAW DFT code. That relaxed the cell's atoms again at its volume, to 0.003 eV/Å, and found its force constants by perturbation theory, at 500 eV and Γ. They were interpolated to 4×4×4 wavevectors, with the long-ranged forces of the Born charges. A mode's diffusivity sums its couplings to the others by the heat flux, and we gave that sum's delta function a Gaussian's standard deviation of 1.1 meV, which is four spacings of the lower half of the modes. The modes have Bose–Einstein statistics, and the structure is frozen at every temperature. Anharmonicity, the long free paths of sound waves, any electrons' heat and a film's interfaces are left out.", "known_error": "It usually reads low, and it failed its check on films. For about 55 bulk oxide glasses at room temperature, it gave a median 0.8 of the measured value, and 0.65 to 1.1 for eight in ten. About a quarter of those were measured as diffusivities, which we multiplied by our own heat capacities. For 19 oxide and nitride films the median was 0.8 too, but that range was 0.5 to 1.6, and it predicted the changes between one laboratory's films no better than assuming none. In–Zn and In–Ga–Zn oxides read 0.45 to 0.75, and no oxide of Hf or Zr could be checked. Other temperatures are nearly unchecked, and the cold values can be much lower still, as Si₃N₄'s was at 100 K.", "at_300_k_w_per_m_k": 0.794, "along_x_y_and_z_at_300_k_w_per_m_k": [0.793, 0.741, 0.848], "by_temperature_w_per_m_k": {"100 K": 0.449, "150 K": 0.59, "200 K": 0.684, "250 K": 0.749, "300 K": 0.794, "400 K": 0.848, "500 K": 0.878, "600 K": 0.895}}, "dielectric_response": {"method": "Perturbation theory in r²SCAN+rVV10 by our DFT code, on a shifted 2×2×2 mesh, with the ions' part from the harmonic modes at Γ. One soft mode can dominate that part in a cell.", "known_error": "These weren't themselves checked against measurements. In 356 oxide cells both constants were a median 2% above those of a method in VASP, whose static constant erred by about 25% against measured oxides. That one was 1.6 to 1.8 times too high for five of nine films with much La or Zr, and only 0.4 to 0.6 of the four highest measured constants, those of Nb₂O₅, SrTa₂O₆, LaLuO₃ and a bismuth borate.", "electronic_dielectric_constant": 4.25, "static_dielectric_constant": 19.1, "mean_born_charges_e": {"Ga": 3.05, "In": 3.3, "O": -2.1, "Sn": 4.09}}, "run_times": ["r²SCAN+rVV10 relaxation, perturbation theory with a field and Allen–Feldman sums in our DFT code (97 atoms): 577 s on 16 vCPUs (AMD EPYC)."]}